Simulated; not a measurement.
{"formula": "RaThP2", "space_group": "R-3m", "property": "electric field gradients and quadrupole couplings", "method": {"name": "r²SCAN+rVV10", "program": "dft", "known_error": "In our tests on 74 crystals, 83 quadrupole couplings of various elements lay typically 10% from the measured ones, and within 25% four times in five, though small ones can be far off."}, "notes": ["The gradients are for atoms at rest. Vzz is the tensor's principal value of largest size. A coupling is the size of eQVzz/h, for the isotope's tabulated quadrupole moment Q (Stone, IAEA, INDC(NDS)-0833, 2021).", "Spin–orbit coupling is left out, which can move the gradients at and beside Th. In our tests it moved some heavy elements' by next to nothing, and Bi's in Bi₂Se₃ by over half.", "We haven't compared a gradient at Ra and Th with measurement, so the known error doesn't cover it.", "The remaining notes are on the crystal's structure and ground state.", "Nearly all the compounds of Ra from which the hull is built are copies of like elements' compounds, so a missing competing phase is likelier than usual."], "caution": "The crystal's structure or ground state is in some doubt; see the notes after the results.", "structure": {"cell": {"a": 4.353, "c": 22.623}, "sites": [["Ra", "3a", 0, 0, 0], ["Th", "3b", 0, 0, 0.5], ["P", "6c", 0, 0, 0.2345]], "relaxed_in": "r²SCAN+rVV10", "starting_structure": "a guess, made by putting other elements into another crystal's structure, with its cell estimated from like compounds, by learned potentials and a fit to DFT's volumes"}, "values": {"sites": {"Ra": {"Vzz_1e21_V_per_m2": -23.4, "asymmetry": 0.0}, "Th": {"Vzz_1e21_V_per_m2": 10.9, "asymmetry": 0.0, "Vzz_axis": "along c", "isotope": "229Th", "quadrupole_coupling_size_MHz": 819, "highest_NQR_line_MHz": 246}, "P": {"Vzz_1e21_V_per_m2": 0.69, "asymmetry": 0.0}}}, "ground_state": {"method": "r²SCAN+rVV10", "program": "dft", "energy_above_hull_meV_per_atom": 0, "magnetic_order": "none"}, "notes_on_the_results": {"notes": ["The remaining notes are on the crystal's structure and ground state.", "At its size, the gap in r²SCAN+rVV10 is typically 20 to 40% too narrow, by our tests, and can be under half the real one."]}, "run_times": {"this_property": ["r²SCAN+rVV10 single point with electric field gradients (4 atoms, 392 k-points): 17 s on 4 vCPUs (Intel Xeon)."]}}